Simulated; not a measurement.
{"formula": "K2ZnCr4O14·2H2O", "space_group": "P-1", "property": "Bader charges", "method": {"name": "r²SCAN, with Bader's analysis of the density", "program": "our DFT code", "known_error": "In our tests on over 100 crystals, our DFT code's and VASP's mean charges of an element differed by 0.01 e in the median, and by about 0.3 e at most, in perchlorates, where our DFT code's match a calculation with all the electrons."}, "notes": ["Sites are numbered by element in the order of the structure's list, and are given only where an element's atoms differ by 0.05 e or more.", "A Bader charge is not an oxidation state: in a salt it's usually smaller, and in an alloy it also counts how the atoms share the space.", "Our own script averages the atoms' charges, and gives any maximum of the density on a bond between two like atoms of a non-metal or metalloid to those atoms.", "The remaining notes are on the crystal's structure and ground state.", "In a chromate or an alkali metal's vanadate, the gap in r²SCAN can be too wide, as four were by 15 to 23% in our tests."], "values": {"mean_charges_e": {"K": 0.91, "Zn": 1.48, "Cr": 2.19, "O": -0.91, "H": 0.63}, "charges_of_unlike_sites_e": {"O1": -0.81, "O2": -0.79, "O3": -0.89, "O4": -0.9, "O5": -1.22, "O6": -0.85, "O7": -0.81, "O8": -1.0}, "mean_basin_volumes_Å3": {"K": 20.3, "Zn": 8.6, "Cr": 7.3, "O": 17.3, "H": 1.8}}, "structure": {"cell": {"a": 6.731, "b": 7.709, "c": 7.868, "alpha": 88.41, "beta": 80.95, "gamma": 64.11}, "sites": [["K", "2i", 0.2953, 0.2568, 0.3266], ["Zn", "1a", 0, 0, 0], ["Cr", "2i", 0.2552, 0.7972, 0.3388], ["Cr", "2i", 0.2776, 0.4964, 0.8408], ["O", "2i", 0.0291, 0.788, 0.4264], ["O", "2i", 0.151, 0.478, 0.6924], ["O", "2i", 0.166, 0.7132, 0.9259], ["O", "2i", 0.2045, 0.9516, 0.1863], ["O", "2i", 0.2426, 0.0475, 0.8323], ["O", "2i", 0.2815, 0.3407, 0.9831], ["O", "2i", 0.37, 0.8565, 0.4748], ["O", "2i", 0.4418, 0.5628, 0.2516], ["H", "2i", 0.1813, 0.0995, 0.7276], ["H", "2i", 0.2595, 0.1525, 0.8872]], "relaxed_in": "r²SCAN", "starting_structure": "a measured one from the Crystallography Open Database"}, "ground_state": {"method": "r²SCAN", "program": "our DFT code", "energy_above_hull_meV_per_atom": 0, "magnetic_order": "none"}, "run_times": {"this_property": ["Our DFT code, r²SCAN single point with Bader charges (27 atoms, 120 k-points): 24 s on 16 vCPUs (AMD EPYC)."]}}